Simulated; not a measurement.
{"step": "Al(acac)(CH3)* → Al(CH3)* + acac*", "abbreviations": {"acac": "acetylacetonate, C5H7O2"}, "face": "Rh(111)", "about": "Part of a network of reactions for the thermal atomic layer deposition of Rh on itself. The slab was cut from the crystal at rev-vdW-DF2's lattice (a = 3.811 Å), and is 6.6 Å thick, with its lowest 50% of atoms held. In rev-vdW-DF2's tests of this slab with Cl, CO and an adatom, a finer k-mesh than the energies' moved an energy of adsorption by up to 0.01 eV (0.6%), a wider cell (where the site was the same) by 0.04 eV (2.1%), and more held layers by 0.06 eV (3.0%), where the percentages are of those energies' mean size. The clean slab has no moment in rev-vdW-DF2, but r²SCAN+rVV10 has a magnetic state that is 3 meV an atom lower, which isn't used.", "method": "Plane-wave PAW DFT in our DFT code. rev-vdW-DF2 made the structures and vibrations, from starts that learned potentials proposed, and r²SCAN+rVV10, optB88-vdW and RPBE are single points on those structures. optB88-vdW is close kin to rev-vdW-DF2, so their agreement shows little, and RPBE has no dispersion, so it binds large fragments too weakly. A star marks what is adsorbed. Each fragment is alone in its cell on a clean face, where a film that grows is crowded and rough. Energies are electronic, with no zero-point energy unless they say so. The slab is Rh64, with its lowest 32 atoms held, in a cell of 1.01 nm² by 25 Å, with a dipole correction. Its k-mesh is 2×2 shifted for structures and 3×3 shifted for energies, which are extrapolated from a Gaussian smearing of 0.2 eV. Each energy had a search for lower electronic states. rev-vdW-DF2's also tested for a magnet, and the other methods have spin only where it found one. Wavenumbers are with the slab held still, so by the reduced mass the stretch of a bond to one of its atoms is too low, by up to about half where that atom is much the lighter. Reactants and products are each at their lowest found, and apart, from runs that aren't among those timed here. Atoms count as bonded within 1.22 times the sum of their covalent radii plus 0.1 Å, and hollows of different stacking aren't told apart.", "search": "The learned potential PET-MAD began 32 scans, and refined the lowest, which it also tried at 24 other places. Another learned potential climbed from 32 copies of the lowest tops. DFT tried 3 of the lowest paths, and a lower one may exist. Moves between sites and conformers are taken to be faster than the step. One calculator jumped between all these structures, which is the likely cause of any warning on its trajectory's energy.", "known_errors": ["Against 15 barriers of small molecules on Ru, Rh, Ir and NiAl, derived from measurements (three are those of functionals that match molecular beams, one of them RPBE), the mean absolute error was 0.41 eV (46% of the mean size) in rev-vdW-DF2, 0.50 (55%) in r²SCAN+rVV10, 0.35 (39%) in optB88-vdW and 0.16 (18%) in RPBE. On average rev-vdW-DF2 put the 7 from the gas 0.56 eV (77%) too low, the 5 splittings on the surface 0.29 eV (31%) too low and the 3 recombinations 0.28 eV (22%) too high. In rev-vdW-DF2, 29 differences between them of over 0.2 eV (0.87 on average) were 58% off, and 86% had the right sign. So rev-vdW-DF2 missed our pass mark (0.2 eV and 25%, with differences under 50% off and 85% right in sign). RPBE met it. Trends between faces are barely tested. No measured case had a halogen, a precursor or a large ligand, or was on Mo or a silicide.", "In all 26 whole reactions that were checked against tabulated enthalpies (of metal halides, carbonyls and RuO₄), all four methods put the way from the gaseous precursor to the film too far uphill, by a mean 1.6 to 1.9 eV a molecule (47% to 57% of the mean size). Their spread doesn't show this error, and how it's shared among the steps is unknown.", "A random 162 steps were searched again on PET-MAD alone, about three times as hard and from another seed. In rev-vdW-DF2 its top was over 0.1 eV lower (about 14% of a typical barrier) in 24, and that much higher in 11. Only 10 of the lower ones were converged saddles that lead to the products, and those were at most 0.5 eV lower.", "As a test of the program alone, VASP made r²SCAN+rVV10 single points on the same structures for 1099 steps of smaller fragments without spin. Its barriers differed from our DFT code's by a mean 0.004 eV (0.6% of their mean size), and by at most 0.03."], "outcome": "The top is a saddle that was converged on DFT's forces, with a negative curvature along its mode. DFT relaxations from its two sides gave the structures before and after it. Those could stop at 0.05 eV/Å, so either may be a shelf and no true minimum.", "top_above_the_reactants_eV": {"rev-vdW-DF2": 1.27, "r²SCAN+rVV10": 1.36, "optB88-vdW": 1.32, "RPBE": 1.2, "range": "0.16 eV, 12% of their mean size (0.09 eV without RPBE)"}, "reaction_energy_eV": {"rev-vdW-DF2": 1.02, "r²SCAN+rVV10": 1.11, "optB88-vdW": 1.08, "RPBE": 0.87, "range": "0.24 eV, 24% of their mean size (0.09 eV without RPBE)", "signs": "agree"}, "rates": {"about": "By transition-state theory, at kT/h over the highest in free energy of the top and the two sides, with no tunnelling, diffusion or count of equivalent paths. Where two fragments meet, a constant is per site, and is to be multiplied by both coverages. The adsorbate's atoms vibrate harmonically on a rigid slab, with imaginary modes and those under 50 cm⁻¹ raised to that, which understates the entropy of what is loosely bound.", "°C": [200, 300, 400], "forward": {"rev-vdW-DF2_zero_point_change_to_the_top_eV": -0.05, "rev-vdW-DF2_prefactor_over_the_top_at_300_°C_per_s": "2.9e+13", "log10_rate_constant_per_s": {"rev-vdW-DF2": [0.4, 2.8, 4.4], "r²SCAN+rVV10": [-0.6, 1.9, 3.7], "optB88-vdW": [-0.1, 2.3, 4.0], "RPBE": [1.1, 3.3, 4.9], "range": [1.7, 1.4, 1.2], "range_without_RPBE": [1.0, 0.9, 0.7]}}, "backward": {"rev-vdW-DF2_zero_point_change_to_the_top_eV": -0.01, "rev-vdW-DF2_prefactor_over_the_top_at_300_°C_per_s": "4.2e+12", "log10_rate_constant_per_s": {"rev-vdW-DF2": [10.1, 10.5, 10.8], "r²SCAN+rVV10": [10.0, 10.4, 10.8], "optB88-vdW": [10.2, 10.6, 10.9], "RPBE": [9.2, 9.8, 10.2], "range": [1.0, 0.8, 0.7], "range_without_RPBE": [0.2, 0.2, 0.1]}}}, "in_rev-vdW-DF2": {"apart": {"Al(acac)(CH3)*": "Al to 3 Rh; C to 1 Rh (×3); O to 1 Rh (×2)", "Al(CH3)*": "Al to 3 Rh", "acac*": "C to 1 Rh (×3); O to 2 Rh; O to 1 Rh"}, "along_the_path": {"before": {"eV_against_the_top_on_the_structures_mesh": -1.16, "parting_Al1–O19_Å": 1.81, "bonded": "Al to 3 Rh; C to 1 Rh (×3); O to 1 Rh"}, "top": {"eV_against_the_top_on_the_structures_mesh": 0.0, "parting_Al1–O19_Å": 2.81, "bonded": "Al to 4 Rh; C to 1 Rh (×3); O to 2 Rh; O to 1 Rh"}, "after": {"eV_against_the_top_on_the_structures_mesh": -0.09, "parting_Al1–O19_Å": 3.51, "bonded": "Al to 3 Rh; C to 1 Rh (×2); O to 2 Rh (×2); C to 2 Rh"}}, "at_the_top": {"bonds_to_the_slab_Å": {"Al1–Rh(s)": [2.4, 2.41, 2.94, 3.02], "C10–Rh(s)": [2.13], "O11–Rh(s)": [2.11, 2.29], "C12–Rh(s)": [2.22], "C14–Rh(s)": [2.2], "O19–Rh(s)": [2.11]}, "own_bonds_Å": {"Al1–C2": 1.96, "C6–C10": 1.51, "C10–O11": 1.37, "C10–C12": 1.48, "C12–C14": 1.45, "C14–C15": 1.51, "C14–O19": 1.34}, "bader_charge_e": 0.43, "bader_charges_e": {"Al1": 1.93, "C2": -0.72, "C6": 0.03, "C10": 0.5, "O11": -0.95, "C12": -0.1, "C14": 0.59, "C15": 0.02, "O19": -1.05}, "work_function_eV": {"clean": 5.43, "with_it": 4.51}, "d_band_centre_of_the_bonded_atoms_when_clean_eV": -1.77, "largest_move_of_a_slab_atom_Å": 0.16, "wavenumbers_cm-1": "85i 50 65 73 82 99 134 160 180 182 209 222 225 253 277 294 308 365 403 466 499 563 612 630 636 648 789 832 875 934 980 986 989 1084 1148 1152 1201 1249 1337 1341 1376 1390 1392 1399 1405 1415 1416 2890 2907 2938 2946 2975 3017 3018 3021 3025 3034", "structure_Å": "Al1 0.00 0.00 1.95; C2 0.00 0.06 3.90; H3 -1.00 -0.20 4.28; H4 0.73 -0.66 4.30; H5 0.26 1.07 4.26; C6 -4.72 -4.54 3.01; H7 -4.51 -4.12 4.01; H8 -4.70 -5.64 3.07; H9 -5.73 -4.23 2.71; C10 -3.69 -4.03 2.02; O11 -3.83 -2.69 1.75; C12 -2.34 -4.62 2.12; H13 -2.37 -5.61 2.58; C14 -1.02 -4.00 2.20; C15 0.05 -4.72 2.99; H16 0.03 -4.34 4.03; H17 1.04 -4.49 2.58; H18 -0.10 -5.81 3.00; O19 -0.81 -2.69 2.02; Rh(s) -1.37 -0.04 -0.02; Rh(s) 0.00 -2.40 0.10; Rh(s) 1.44 -0.09 0.02; Rh(s) 0.03 2.25 0.05; Rh(s) -4.03 -4.78 0.06; Rh(s) -5.36 -2.39 0.07; Rh(s) -2.70 -2.32 0.01; Rh(s) -1.32 -4.77 0.16"}}, "run_times": ["a search for a fragment's poses with the learned potential PET-MAD (83 atoms): 1,213 s on 16 vCPUs (Intel Xeon).", "a search for a step's saddles with the learned potential PET-MAD (83 atoms): 746 s on 16 vCPUs (Intel Xeon).", "rev-vdW-DF2 search for a saddle and its ends in our DFT code, with the learned potential PET-MAD choosing the steps, 2 runs (83 atoms): 442 to 1,321 s each on 16 vCPUs (AMD EPYC).", "rev-vdW-DF2 relaxation of a slab in our DFT code (64 atoms): 27 s on 16 vCPUs (AMD EPYC).", "rev-vdW-DF2 single point on a slab in our DFT code, with a search for lower electronic states, 3 runs (64 to 83 atoms): 18 to 397 s each on 16 vCPUs (AMD EPYC).", "r²SCAN+rVV10 single point on a slab in our DFT code, with a search for lower electronic states, 2 runs (64 to 83 atoms): 101 to 182 s each on 16 vCPUs (AMD EPYC).", "optB88-vdW single point on a slab in our DFT code, with a search for lower electronic states, 2 runs (64 to 83 atoms): 40 to 88 s each on 16 vCPUs (AMD EPYC, Intel Xeon).", "RPBE single point on a slab in our DFT code, with a search for lower electronic states, 2 runs (64 to 83 atoms): 29 to 49 s each on 16 vCPUs (AMD EPYC).", "searches for saddles and their ends with a learned potential, and not DFT (83 atoms): 36 s on one shared H100.", "rev-vdW-DF2 force constants of an adsorbate by finite differences in our DFT code, 4 runs (83 atoms): 447 to 547 s each on 16 vCPUs (AMD EPYC, Intel Xeon)."]}